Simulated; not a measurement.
{"formula": "C12H7F4I2NO", "space_group": "P-1", "property": "effective masses", "method": {"name": "r²SCAN+rVV10 without spin–orbit coupling or phonons, as the bare bands' conductivity masses, averaged over each edge's carriers at 300 K", "program": "The DFT code and BoltzTraP2 26.3.1"}, "notes": ["A carrier's mass is the harmonic mean over directions.", "The distance to the next band is the least at one k-point, among the states within 0.1 eV of the edge.", "Spin–orbit coupling on its heavy atoms can change the masses markedly.", "Coordinates of k are in the reciprocal axes of the conventional cell.", "The remaining notes are on the crystal's structure and ground state.", "In a crystal of molecules, the gap in r²SCAN+rVV10 was typically 35 to 45% narrower than by G₀W₀ in our tests."], "caution": "Some of these results are doubtful; see the notes after them.", "structure": {"cell": {"a": 7.95, "b": 8.391, "c": 11.321, "alpha": 87, "beta": 78.78, "gamma": 66.72}, "sites": [["C", "2i", 0.0112, 0.3034, 0.086], ["C", "2i", 0.0194, 0.7823, 0.0042], ["C", "2i", 0.1222, 0.1294, 0.9012], ["C", "2i", 0.1234, 0.2615, 0.5265], ["C", "2i", 0.1901, 0.2998, 0.0807], ["C", "2i", 0.1654, 0.0336, 0.3735], ["C", "2i", 0.2021, 0.0781, 0.48], ["C", "2i", 0.238, 0.8636, 0.3325], ["C", "2i", 0.2987, 0.1249, 0.8962], ["C", "2i", 0.3167, 0.9422, 0.5412], ["C", "2i", 0.3309, 0.2099, 0.9855], ["C", "2i", 0.3859, 0.7731, 0.4989], ["H", "2i", -0.0112, 0.336, 0.501], ["H", "2i", 0.1064, 0.2679, 0.6243], ["H", "2i", 0.0771, 0.1323, 0.3215], ["H", "2i", 0.216, 0.3269, 0.4886], ["H", "2i", 0.2157, 0.8212, 0.2506], ["H", "2i", 0.3512, 0.9664, 0.6246], ["H", "2i", 0.4712, 0.661, 0.5432], ["O", "2i", 0.4092, 0.5728, 0.3587], ["N", "2i", 0.3451, 0.7351, 0.3959], ["I", "2i", 0.2244, 0.5697, 0.7804], ["I", "2i", 0.2636, 0.4278, 0.2037], ["F", "2i", 0.0885, 0.0487, 0.8155], ["F", "2i", 0.1867, 0.7842, 0.0033], ["F", "2i", 0.4359, 0.0425, 0.8049], ["F", "2i", 0.5032, 0.2047, 0.9744]], "relaxed_in": "r²SCAN+rVV10", "starting_structure": "a measured one from the Crystallography Open Database"}, "values": {"electron_mass_mₑ": 3.1, "electron_masses_by_direction_mₑ": {"at 18° from [1−10]": 1.8, "at 10° from [01−1]": 3.9, "at 11° from [111]": 7.2}, "electron_density_of_states_mass_mₑ": 3.2, "effective_density_of_conduction_states_at_300_K_per_cm3": 1.5e+20, "conduction_bottom_at": "zone-boundary point k = (0.5, 0.5, 0)", "distance_to_the_next_conduction_band_eV": 0.15, "hole_mass_mₑ": 13, "hole_masses_by_direction_mₑ": {"at 9° from b": 7.0, "at 5° from c": 21, "at 9° from the normal to the bc plane": 24}, "hole_density_of_states_mass_mₑ": 13, "effective_density_of_valence_states_at_300_K_per_cm3": 1.1e+21, "valence_top_at": "near k = (0.17, 0.5, −0.17)", "distance_to_the_next_valence_band_eV": 0.0}, "ground_state": {"method": "r²SCAN+rVV10", "program": "dft", "energy_above_hull_meV_per_atom": 422, "magnetic_order": "none"}, "notes_on_the_results": {"notes": ["A check of the slopes at some points suggests that the interpolation makes the holes about 10% too heavy."], "on_the_method": {"known_error": "We have no test on crystals of molecules or on bands as narrow as its electrons' and holes', whose masses depend strongly on the functional, and whose real carriers often hop as small polarons."}}, "run_times": {"this_property": ["r²SCAN+rVV10 single point with band energies, 5 runs (54 atoms, 18 k-points): from 6 s (bands at 1 k-point) to 1.8 min (bands at 320 k-points) on 16 vCPUs, summing to 4.5 min.", "BoltzTraP2, band interpolation and Boltzmann transport (54 atoms, 11 bands, 302 irreducible k-points): 3 s on 4 vCPUs (Intel Xeon).", "Together these used 72 vCPU-minutes."]}}